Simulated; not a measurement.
{"formula": "Ti3SiC2", "space_group": "P6_3/mmc", "property": "sound speeds, the Debye temperature, and rough estimates of the thermal conductivity", "method": {"name": "Christoffel's equation for sound, starting from the crystal as relaxed in revPBE+D3", "program": "dft", "run_in": "revPBE+D3", "by_quantity": ["Debye temperature, longitudinal speed of sound, transverse speed of sound: revPBE+D3, from the elastic constants"], "in_general": "The elastic constants, from strained cells in the ground state's own method, give the speeds and the Debye temperature. Cahill's model gives the conductivity of a glass, and Slack's formula a rough one for the crystal, with no scattering calculated and the anharmonicity guessed from Poisson's ratio. In our test on 51 measured crystals, with r²SCAN's elastic constants, Slack's was typically off by a factor of 2.6, either way. The ground state's own program gives the stresses. Our own scripts fit the elastic constants to them, and apply the published formulas."}, "structure": {"cell": {"a": 3.017, "c": 17.431}, "sites": [["Ti", "2a", 0, 0, 0], ["Ti", "4f", "1/3", "2/3", 0.1361], ["Si", "2b", 0, 0, 0.25], ["C", "4f", "1/3", "2/3", 0.5725]], "relaxed_in": "revPBE+D3", "starting_structure": "a measured one from the Crystallography Open Database"}, "values": {"longitudinal_sound_speed_of_a_polycrystal_in_km/s": 9.43, "shear_sound_speed_of_a_polycrystal_in_km/s": 5.83, "Debye_mean_of_the_sound_speeds_in_km/s": 6.42, "highest_sound_speed_in_any_direction_in_km/s": 9.67, "lowest_sound_speed_in_any_direction_in_km/s": 5.43, "acoustic_impedance_of_a_polycrystal_in_MRayl": 44.6, "Debye_temperature_from_the_elastic_constants_in_K": 848, "least_lattice_thermal_conductivity_at_300_K_by_Cahill's_model_in_W/(m_K)": 1.56, "lattice_thermal_conductivity_at_300_K_by_Slack's_formula_in_W/(m_K)": null}, "notes_on_the_results": {"notes": ["Sound, from the elastic constants by the DFT code's revPBE+D3: in a polycrystal 9.43 km/s lengthwise and 5.83 in shear, from a bulk modulus of 206 GPa, a shear modulus of 161 GPa and a density of 4.73 g/cm³. Its acoustic impedance is 44.6 MRayl.", "The three waves' speeds in km/s are 9.19, 6.25 and 5.69 along a; 9.15, 6.25 and 6.25 along c. Over all directions they range from 5.43 to 9.67.", "Debye temperature: 848 K, from a mean speed of 6.42 km/s, which is over the single crystal's directions and weights the slowest waves most.", "Cahill's model gives 1.56 W/(m K) at 300 K for the conductivity that its lattice would have as a glass, which is roughly the least that it could have.", "In revPBE+D3 it is a metal, whose electrons carry and scatter heat, so Slack's estimate is left out."]}, "run_times": {"this_calculation": ["revPBE+D3 relaxation in a fixed cell for the elastic constants, 4 runs (12 atoms, 1,936 k-points): from 21 s (4 steps) to 62 s (5 steps) on 16 vCPUs, summing to 2.9 min."]}}